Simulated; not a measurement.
{"formula": "RbK2(CO3)2", "space_group": "R-3m", "property": "magnetic ground state among collinear orders", "method": {"name": "r²SCAN", "program": "dft", "known_error": "On oxides and halides that come out as metals without a U in our tests, it told rightly whether a magnet has a net moment or is an antiferromagnet in 25 of 44, and gave moments to 32 of 38 that have no magnetic order. Its competing phases and elements may have used any of our builds. Put on one zero, their energies agreed within 0.13 meV per atom in nine of ten, but about one magnetic run in fifty ended in another state."}, "notes": ["The moments are spins alone, and a site's is that within a sphere whose radius is about 0.4 of its atom's shortest bond.", "r²SCAN can give a metal moments that are too large, or that the real one lacks, and can choose the wrong order."], "caution": "Some of these results are doubtful; see the notes after them.", "structure": {"cell": {"a": 5.519, "c": 21.688}, "sites": [["Rb", "3a", 0, 0, 0], ["K", "6c", 0, 0, 0.1955], ["C", "6c", 0, 0, 0.4313], ["O", "18h", 0.1339, 0.8661, 0.5687]], "relaxed_in": "r²SCAN", "starting_structure": "a calculated one from the Alexandria database"}, "values": {"magnetic_order": "ferromagnetic", "kind_of_order_is_decided_in_this_method": false, "net_moment_μB_per_formula_unit": 1.0, "magnetisation_T": 0.061, "site_moments_μB": {"O": 0.11}, "spin_polarisation_at_fermi_level_percent": -100, "whole_band_gap_of_the_insulating_spin_eV": 4.85, "list_of_orders": [{"order": "parallel spins", "energy_meV_per_magnetic_atom": 0}, {"order": "no moments", "energy_meV_per_magnetic_atom": 24}]}, "ground_state": {"method": "r²SCAN", "program": "dft", "energy_above_hull_meV_per_atom": 29}, "notes_on_the_results": {"notes": ["By their coarse meshes of k-points, the list's energies can be several meV off.", "The polarisation is averaged over about 0.1 eV, and is negative since it favours the minority spin.", "The crystal's relaxation began in space group C2/m with 11 atoms in the primitive cell, and ended within 0.03 Å of the higher symmetry of space group R-3m.", "The magnetic order is undecided, since a rougher run with opposed spins, which are slight within the atomic spheres, ended near or below parallel spins and wasn't followed up. The values are for the lowest of the other states.", "No state is clearly lower than this one, of those found from seven collinear starts. The list's distances and energies, per O, are from rougher runs with fewer k-points, on the structure relaxed from parallel spins. With the two compared states relaxed and with the full k-points, the best other state lies 24 meV per O higher. One rougher run, whose opposed spins are slight within the atomic spheres, ended level with parallel spins, and isn't counted among the other states. So parallel spins may lead by less or not at all.", "The ground state's Fermi level lies about 0.2 eV above a gap of about 0.4 eV, with 1 electron between them for every 11 atoms, and about 0.3 eV below a gap of about 4.0 eV, with 1 hole between them for every 11 atoms. It is a half-metal, with its gap in the majority spin. The crystal's carriers and moments are those of holes in its anions' p bands. A functional without exact exchange spreads such holes too far, and so can a hybrid on the same symmetric structure. A real crystal would probably trap them, on single anions or in bonds between two, and not be a magnetic metal."]}}